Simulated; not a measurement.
{"property": "XPS core-level shifts at a defect", "host": "β-Si₃N₄", "formula": "Si3N4", "space_group": "P6_3/m", "defect": "C on a site of Si next to O on a site of N", "symbol": "C_Si–O_N(+1)", "charge": 1, "series": ["Core-level shifts of C in β-Si₃N₄", "Core-level shifts of O in β-Si₃N₄", "Core-level shifts of the host's atoms around a guest on a site of Si next to O on a site of N in β-Si₃N₄"], "method": "Every value is calculated by DFT, and not measured, in the plane-wave PAW program VASP 6.6.1. The cell has 168 sites, on a lattice from r²SCAN in our DFT code, with one mean-value k-point, a cutoff of 410 eV and the PAW files C, N, O and Si_GW. The start is the lowest state of this charge in an earlier search of many sites, shapes and spins, in r²SCAN and HSE06. Its relaxation is in the meta-GGA r²SCAN, as a closed shell. That state's bonds, charges and core levels are used to choose at most three atoms, within 5.5 Å of the defect. On that structure, r²SCAN, the screened hybrid HSE06 and the GGA PBEsol give each one's binding energy as the difference of two total energies (ΔSCF), without and with a whole core hole. Its electron leaves the cell, the valence electrons relax, and the atoms and the other core electrons are held. The hole has no spin, and there is no spin–orbit coupling. Such an energy holds a constant of the PAW file, so only its shift is given, from a reference in the same supercell. Our own code aligns each cell with the perfect one by its far atoms' core levels, and takes out the potential of a charged defect's images, as Kumagai and Oba's point charges (Phys. Rev. B 89, 195205) in the crystal's calculated static permittivity. Bader charges are from critic2, with the smooth valence density summed in the whole density's basins, so they can differ from all-electron ones. The warm-ups start from neutral atoms' density, which in a charged cell draws a harmless warning from VASP's mixer (BRMIX).", "definitions": "A positive shift is to a higher binding energy. It's that between two peaks of one sample, with one Fermi level, in the limit of few defects. A defect that moves the Fermi level also moves all the peaks together, which isn't counted. A charged defect's own potential is counted, with no screening by free carriers or by a nearby defect of the other sign. The initial-state part is from the Kohn–Sham core level in the ground state, and the screening part is the rest, which is negative where the electrons screen the hole better than at the reference. The final state is the one that an SCF with a closed shell reached, and there are no satellites, widths or intensities. Few atoms lie beside a dilute defect, so a shift doesn't show that its peak could be seen. A small v is a vacancy.", "lab_check": "This method missed its lab check, whose mark was a mean miss of 25%. On 36 shifts of a host's atom with one or two known bonds changed, r²SCAN's mean miss was 0.63 eV, or 56% of the measured shifts' mean size (59% in HSE06 and 52% in PBEsol). Of the 34 that were measured at 0.3 eV or more, it gave 33 the right sign and 1 almost no shift, but it gave the smaller shift of Si–H in silicon the wrong sign. All are lines of O, C, Si, Ge or As, so no metal's line was checked, and none was measured at a lone defect in a bulk crystal. They are of the same bond at a surface, at an interface or in a film, where its strain, screening and charge differ. Our shift was too large in 13 of the 14 where our defect was charged (mostly O–H), and too small in 15 of the 22 where it was neutral. On 6 shifts between two forms of a guest, mostly in heavily doped or implanted samples, r²SCAN's mean miss was 2.55 eV (89%), with every sign right. Most of that miss is from two shifts in SiO₂ between forms of opposite charge, which it made about 2.5 times too large.", "known_error": "In our tests in r²SCAN, a cell about twice as large moved 35 shifts at 16 charged defects by a mean 0.02 eV (1.5% of their mean size) and at most 0.08, and 12 shifts at 6 neutral ones by a mean 0.04 eV (6%) and at most 0.15, at a deep defect in silicon. A cutoff of 600 eV with harder PAW files for the light elements moved 20 shifts by a mean 0.01 eV (0.7%). Like atoms' core levels in the perfect cells differ by up to 0.04 eV, and mostly by under 0.01, so a shift of under 0.1 eV means little. Searching 61 defects again, with three times the random moves, found a lower state at 7 of their 183 stable charges (4%).", "lines": [{"line": "C 1s", "atom": "C1", "which": "the defect's own C", "neighbours_in_r²SCAN": "3 N at 1.38 to 1.40 Å", "Bader_charge_in_r²SCAN_e": 1.57, "against": "the line of C_Si(0) in the same crystal", "note": "With the hole the lowest empty level lies only 0.19 eV in PBEsol above the highest filled one, at this k-point, and the far atoms feel only part of the charge that they do of a hole in the perfect crystal (71% in r²SCAN and 68% in PBEsol). So some charge may have fallen towards that hole, or another final state may lie close by, and this shift is less sure.", "shift_eV": {"r²SCAN": -0.02, "HSE06": 0.2, "PBEsol": -0.21}, "agreement_between_methods": "The three methods disagree on the sign. They span 0.41 eV, or 286% of their mean size.", "parts_in_r²SCAN_eV": {"initial_state": 0.15, "screening": -0.17}, "alignment_and_images_included_in_r²SCAN_eV": 0.42, "reference_sites_in_r²SCAN": [{"neighbours": "4 N at 1.52 to 1.54 Å", "Bader_charge_e": 1.2}]}, {"line": "O 1s", "atom": "O2", "which": "the defect's own O", "neighbours_in_r²SCAN": "2 Si at 1.64 to 1.65 Å", "Bader_charge_in_r²SCAN_e": -1.64, "against": "the line of O_N(+1) in the same crystal", "shift_eV": {"r²SCAN": -2.01, "HSE06": -2.03, "PBEsol": -1.91}, "agreement_between_methods": "The three methods agree on the sign. They span 0.12 eV, or 6% of their mean size.", "parts_in_r²SCAN_eV": {"initial_state": -2.33, "screening": 0.32}, "alignment_and_images_included_in_r²SCAN_eV": -0.09, "reference_sites_in_r²SCAN": [{"neighbours": "3 Si at 1.80 Å", "Bader_charge_e": -1.69}]}, {"line": "N 1s", "atom": "N5", "which": "the N whose bonds the defect changes most, or one of several such, which is on or near a site of its own, 1.4 Å from the nearest part of the defect", "neighbours_in_r²SCAN": "1 C at 1.40 Å and 2 Si at 1.81 to 1.84 Å", "Bader_charge_in_r²SCAN_e": -1.81, "against": "the line of N on the same kind of site in the perfect crystal", "shift_eV": {"r²SCAN": 1.79, "HSE06": 1.82, "PBEsol": 1.7}, "shift_from_the_mean_line_of_all_its_sites_eV": {"r²SCAN": 1.89, "HSE06": 1.92, "PBEsol": 1.79}, "agreement_between_methods": "The three methods agree on the sign. They span 0.12 eV, or 7% of their mean size.", "parts_in_r²SCAN_eV": {"initial_state": 2.0, "screening": -0.21}, "alignment_and_images_included_in_r²SCAN_eV": 0.34, "reference_sites_in_r²SCAN": [{"is_this_atom's": true, "share": 0.75, "neighbours": "3 Si at 1.73 to 1.74 Å", "Bader_charge_e": -2.31, "shift_from_the_mean_eV": 0.1}, {"share": 0.25, "neighbours": "3 Si at 1.73 Å", "Bader_charge_e": -2.31, "shift_from_the_mean_eV": -0.3}]}], "structure_in_r²SCAN": {"shape": "One C lies 0.68 Å from a 4-fold site of Si, with 3 N at 1.38 to 1.40 Å. One O lies on a 3-fold site of N, with 2 Si at 1.64 to 1.65 Å. Those two atoms are 2.63 Å apart. The site of N that holds O is of kind 2 of 2, which has 3 Si at 1.73 Å in the perfect crystal.", "largest_force_eV_per_Å": 0.03, "triplet_above_the_closed_shell_at_this_structure_and_k_point_eV": 3.4, "nearest_and_most_shifted_atoms": {"columns": "atom, x, y and z (Å from the defect's middle), Bader charge (e), and initial-state shift (eV; C 1s, N 1s, O 1s and Si 2p) from its own site in the perfect crystal, or for one of the defect's own atoms from its reference", "rows": ["C1 -1.083 0.744 0.000 +1.57 +0.15", "O2 1.084 -0.744 0.000 -1.64 -2.33", "N3 -1.849 -0.399 0.000 -1.85 +2.21", "N4 -0.723 1.329 1.224 -1.81 +2.00", "N5 -0.722 1.329 -1.224 -1.81 +2.00", "Si6 0.746 -2.352 -0.003 +3.12 +0.51", "Si7 2.529 0.044 0.000 +3.12 +0.52", "N8 2.293 -3.099 -0.007 -2.32 +0.21", "N9 3.354 -0.374 -1.458 -2.31 +0.31", "N10 3.355 -0.373 1.459 -2.31 +0.31", "N11 -0.110 -2.790 1.433 -2.31 +0.44", "N12 -0.110 -2.789 -1.439 -2.31 +0.44", "N13 2.284 1.757 -0.001 -2.30 +0.47", "Si14 -0.714 3.132 -1.406 +3.07 +0.69", "Si15 -0.714 3.133 1.406 +3.07 +0.69", "Si16 -2.696 -1.063 -1.469 +3.08 +0.76", "Si17 -2.696 -1.064 1.468 +3.08 +0.76", "Si18 -0.514 0.408 -2.809 +3.07 +0.95", "Si19 -0.515 0.408 2.809 +3.07 +0.95"]}, "references": {"C_Si(0)": "One C lies on a 4-fold site of Si, with 4 N at 1.52 to 1.54 Å.", "O_N(+1)": "One O lies on a 3-fold site of N, with 3 Si at 1.80 Å. The site of N that holds O is of kind 2 of 2, which has 3 Si at 1.73 Å in the perfect crystal."}, "primitive_cell_Å": ["0.0000 0.0000 -2.9061", "3.8027 -6.5865 0.0000", "-7.6055 0.0000 0.0000"], "supercell_matrix": [[0, 2, 1], [0, 1, -1], [-4, -1, 0]], "nearest_image_Å": 13.2}, "run_times": ["r²SCAN relaxation in VASP, with core levels and a triplet's single point, 2 runs (168 atoms): 373 to 621 s each on 16 vCPUs (AMD EPYC).", "r²SCAN relaxation of the perfect cell in VASP, with core levels and Bader charges (168 atoms): 447 s on 16 vCPUs (AMD EPYC).", "r²SCAN relaxation in VASP, with core levels, a triplet's single point and Bader charges (168 atoms): 821 s on 16 vCPUs (AMD EPYC).", "r²SCAN single point in VASP, and its Bader charges in critic2, 4 runs (168 atoms): 226 to 279 s each on 16 vCPUs (AMD EPYC).", "r²SCAN single points without a core hole and with each, in VASP, from a semilocal warm-up, 4 runs (168 atoms): 317 to 1,399 s each on 16 vCPUs (AMD EPYC).", "HSE06 single point without a core hole, in VASP, from a semilocal warm-up, 4 runs (168 atoms): 595 to 839 s each on 16 vCPUs (AMD EPYC, Intel Xeon).", "HSE06 single point with a core hole, in VASP, from a semilocal warm-up, 7 runs (168 atoms): 729 to 1,350 s each on 16 vCPUs (AMD EPYC, Intel Xeon).", "PBEsol single points without a core hole and with each, in VASP, from a semilocal warm-up, 4 runs (168 atoms): 159 to 571 s each on 16 vCPUs (AMD EPYC, Intel Xeon).", "PBEsol single point without a core hole, in VASP, from a semilocal warm-up (168 atoms): 168 s on 16 vCPUs (AMD EPYC)."]}